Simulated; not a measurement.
{"formula": "Na2Rh2NpS6", "space_group": "C2/m", "property": "Mössbauer parameters", "of": {"nucleus": "237Np"}, "method": {"name": "r²SCAN", "program": "dft", "known_error": "In our tests its isomer shifts missed 6 measured ones by 6 mm/s on average, of a range of 92."}, "notes": ["The parameters are for atoms at rest. They are calculated with harder PAW data than usual. Velocities are for the γ ray of 59.54 keV. The coupling is eQVzz, for the ground level's tabulated quadrupole moment Q of +3886 mb (Stone, IAEA, INDC(NDS)-0833, 2021).", "The isomer shift is against NpAl₂, from the density at the nucleus by a straight line that is fitted to the measured shifts of 6 sites. So few sites, of which only one is in a metal, make the known error itself unsure. The one of Np(VI) was missed by 16 mm/s when it was left out of the fit. We haven't compared this nucleus's calculated couplings with measured ones.", "Spin–orbit coupling is left out, which can move the gradients at and beside Np. In our tests it moved some heavy elements' by next to nothing, and Bi's in Bi₂Se₃ by over half.", "The gradients are those of the magnetic state, whose order, uneven filling of the orbitals or slight distortion can give a site a gradient or an asymmetry that the structure's symmetry forbids.", "The remaining notes are on the crystal's structure and ground state.", "A partly filled 5f shell has several states in r²SCAN, and a calculation can end in one that is up to 0.1 eV per atom above the lowest, with another gap and another ranking of the magnetic orders.", "The ground state's moments on neptunium are the spins alone, without the orbital moments that spin–orbit coupling brings. The real moments on neptunium, and their order, may be quite different, or they may vanish.", "r²SCAN puts the filled 5f levels of neptunium too high and the empty ones too low, so the real gap may be much wider than r²SCAN's.", "r²SCAN can choose the wrong magnetic order, or give one to a crystal that really has none."], "caution": "The crystal's structure or ground state is in some doubt; see the notes after the results.", "structure": {"cell": {"a": 6.098, "b": 10.859, "c": 7.116, "beta": 106.36}, "sites": [["Na", "4g", 0, 0.1596, 0], ["Rh", "4h", 0, 0.3339, 0.5], ["Np", "2c", 0, 0, 0.5], ["S", "4i", 0.3011, 0, 0.2914], ["S", "8j", 0.2473, 0.1853, 0.704]], "relaxed_in": "r²SCAN", "starting_structure": "a calculated one from the Alexandria database"}, "values": {"sites": {"Np": {"isomer_shift_mm_per_s": -5, "quadrupole_coupling_mm_per_s": null}}}, "ground_state": {"method": "r²SCAN", "program": "dft", "energy_above_hull_meV_per_atom": 17, "magnetic_order": "antiferromagnetic", "kind_of_order_is_decided_in_this_method": false}, "notes_on_the_results": {"notes": ["At Np the calculation gives a quadrupole coupling eQVzz of +31.74 mm/s, from Vzz = +16.2 at 73° to its shortest bond (to S) and η = 0.06, with Vzz in 10²¹ V/m².", "No quadrupole coupling is given as a value, since the f shell may be partly filled, and this calculation can't be relied on for which of its orbitals are filled.", "No hyperfine field is given, since at Np it usually comes mostly from the 5f electrons' orbital moment, which needs spin–orbit coupling.", "The remaining notes are on the crystal's structure and ground state.", "The magnetic order is undecided, since the orders that were compared may have ended in different structures or states."]}, "run_times": {"this_property": ["r²SCAN single point with electric field gradients, with its SCF unconverged (22 atoms, 90 k-points, spin-polarised, 800 eV cutoff): 27 min on 16 vCPUs (Intel Xeon).", "r²SCAN single point with electric field gradients (22 atoms, 90 k-points, spin-polarised, 800 eV cutoff): 22 min on 32 vCPUs (Intel Xeon).", "Together these used 19 vCPU-hours."]}}